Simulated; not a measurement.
{"formula": "Ba2CuAu", "space_group": "Pmc2_1", "property": "optical response and colour of a metal", "method": {"name": "r²SCAN", "program": "dft", "known_error": "In our tests on 21 metals, its reflectance near 633 nm missed the measured one by 4 percentage points in the median, but by 19 to 28 in copper, TiN and AuAl₂, and in an earlier test by 38 in VN."}, "notes": ["The spectrum is that of independent particles, without local fields or spin–orbit coupling. The free electrons' damping isn't calculated, but taken as 0.1 eV. The transitions between bands are smeared by 0.1 eV, and their lifetimes, which would smooth peaks and dips, are left out.", "A reflectance is a flat surface's at normal incidence, and the colour is that of its mirror reflection in daylight. They and ε are means over polarisations. The film is free-standing and has that mean ε, and the sunlight is AM1.5G. The sphere is far smaller than the wavelength, and a value for a range is a mean over photon energy.", "r²SCAN puts the filled d bands of Cu and Au too high, so any transitions from them begin too low, in a true metal by some tenths of an eV.", "The lowest plasmon is taken as the first energy at which ε₁ rises through zero with an ε₂ under 2, or under 5 if that zero is sharp. The strongest peak of energy loss can lie far higher."], "values": {"unscreened_plasma_energy_of_free_electrons_eV": 2.44, "least_unscreened_plasma_energy_over_polarisations_eV": 2.27, "polarisation_of_plasmon_and_onset": "along a", "lowest_plasmon_eV": 7.62, "interband_onset_eV": null, "reflectance_percent": {"450 nm": 41, "550 nm": 54, "633 nm": 57, "650 nm": 57}, "permittivity_at_633_nm": {"ε1": -5.8, "ε2": 12}, "interband_ε2": {"0.5 eV": 52, "0.75 eV": 37, "1 eV": 32, "1.25 eV": 25, "1.5 eV": 16, "2 eV": 12, "3 eV": 6.3, "5 eV": 3.8}, "plasmonic_quality_−ε1/ε2_at_633_nm": 0.47, "colour_CIELAB": {"L*": 78, "a*": -1, "b*": 12, "C*": 12}, "sunlight_absorbed_by_an_opaque_piece_percent": 43, "daylight_through_a_10_nm_film_percent": 42, "width_of_hyperbolic_range_eV": 0.0, "absorption_of_a_small_sphere_in_water_um2_per_um3": {"400 to 700 nm": 32, "700 to 1350 nm": 7.3}, "mean_interband_ε2_from_800_to_2500_nm": 31}, "structure": {"cell": {"a": 4.703, "b": 6.47, "c": 8.639}, "sites": [["Ba", "2a", 0, 0.1232, 0], ["Ba", "2b", 0.5, 0.3753, 0.3609], ["Cu", "2a", 0, 0.3445, 0.6512], ["Au", "2b", 0.5, 0.1472, 0.7117]], "relaxed_in": "r²SCAN", "starting_structure": "a calculated one from the Open Quantum Materials Database"}, "ground_state": {"method": "r²SCAN", "program": "dft", "energy_above_hull_meV_per_atom": 33, "magnetic_order": "none"}, "notes_on_the_results": {"notes": ["The free electrons' plasma energy is 2.44 eV (2.7 along a, 2.4 along b and 2.3 along c). The plasmon is given for light polarised along a, where the crystal conducts best. That polarisation's ε₁ first rises through zero at 5.25 eV, but with an ε₂ of 2.5 that is too damped to count as a plasmon. With such a loss a zero counts only if its width is under a fifth of its energy, and this one's width is 2.56 eV. The lowest zero that is sharp, or has little loss, is the plasmon at 7.62 eV. By axis, the lowest plasmons are: 7.62 eV (a zero at 5.25 eV is too damped) along a, 7.47 eV (a zero at 0.47 eV is too damped) along b and 7.78 eV (a zero at 2.64 eV is too damped) along c.", "Up to 8 eV, the mean ε₂ of the transitions between bands has a local peak of 4.8 at 5.4 eV. For light polarised along a, the ε₂ of the transitions between bands is already over 1 at 0.3 eV, the lowest energy that is looked at, so no onset is given. A clear window, in which it stays under 1 just above the plasmon, is looked for only where the plasmon lies under 5 eV.", "At 633 nm, by axis, ε is −8.4 + 15i along a, −3.7 + 12i along b and −5.3 + 9.9i along c. Depending on the polarisation, it reflects 63% along a, 53% along b and 56% along c, a contrast of 10 points.", "Between 0.5 and 5 eV, a small sphere of it in water absorbs with its most prominent peak at 4.08 eV, where its cross-section for each volume is 97 μm² per μm³ and ε is −2.7 + 2.8i for the polarisation that absorbs most. The sphere's plasmon needs ε₁ near −3.5 and a small ε₂.", "From 3.80 eV to 5.25 eV, ε₁ is negative for one polarisation and positive for another, and that is the widest of several such stretches. But to count as hyperbolic it has to be larger in size than ε₂ in both, and no such range is 0.05 eV wide. Within that stretch it comes nearest at 4.50 eV, where ε is −0.77 + 1.9i along a, 0.06 + 3.0i along b and 1.3 + 3.5i along c."]}, "run_times": {"this_property": ["r²SCAN single point with independent-particle optics (8 atoms, 240 k-points, 120-point k-mesh for the optics, 151 bands, k·p interpolation between the k-points): 2.8 min on 4 vCPUs (AMD EPYC)."]}}